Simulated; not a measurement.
{"formula": "ZnHSe", "space_group": "C2/m", "property": "electric field gradients and quadrupole couplings", "method": {"name": "r²SCAN+rVV10", "program": "dft", "known_error": "In our tests on 74 crystals, 83 quadrupole couplings of various elements lay typically 10% from the measured ones, and within 25% four times in five, though small ones can be far off."}, "notes": ["The gradients are for atoms at rest. Vzz is the tensor's principal value of largest size. A coupling is the size of eQVzz/h, for the isotope's tabulated quadrupole moment Q (Stone, IAEA, INDC(NDS)-0833, 2021).", "Our tests had no ²H.", "The remaining notes are on the crystal's structure and ground state.", "The gap in r²SCAN+rVV10 is typically 20 to 30% too narrow, by our tests."], "values": {"sites": {"Zn": {"Vzz_1e21_V_per_m2": 2.66, "asymmetry": 0.01, "Vzz_axis": "towards a neighbouring Se", "isotope": "67Zn", "quadrupole_coupling_size_MHz": 7.85, "highest_NQR_line_MHz": 2.35}, "H": {"Vzz_1e21_V_per_m2": 3.23, "asymmetry": 0.01, "isotope": "2H", "quadrupole_coupling_size_MHz": 0.223, "highest_NQR_line_MHz": 0.168}, "Se": {"Vzz_1e21_V_per_m2": -3.23, "asymmetry": 0.03}}}, "structure": {"cell": {"a": 6.965, "b": 4.02, "c": 8.983, "beta": 103.94}, "sites": [["Zn", "4i", 0.1325, 0, 0.3917], ["H", "4i", 0.0509, 0, 0.9935], ["Se", "4i", 0.2271, 0, 0.6928]], "relaxed_in": "r²SCAN+rVV10", "starting_structure": "a calculated one from the Alexandria database"}, "ground_state": {"method": "r²SCAN+rVV10", "program": "dft", "energy_above_hull_meV_per_atom": 105, "magnetic_order": "none"}, "notes_on_the_results": {"notes": ["The remaining notes are on the crystal's structure and ground state.", "The crystal's relaxation began in space group P-1 with 6 atoms in the primitive cell, and ended within 0.03 Å of the higher symmetry of space group C2/m."]}, "run_times": {"this_property": ["r²SCAN+rVV10 single point with electric field gradients (6 atoms, 324 k-points): 4 s on 16 vCPUs (AMD EPYC)."]}}